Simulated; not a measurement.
{"formula": "InAl2Sb3", "space_group": "Cc", "property": "spontaneous polarisation and its reversal", "method": {"name": "r²SCAN+rVV10, with a search for a non-polar structure from which the Berry phase could be followed, at 0 K", "program": "The DFT code, with our own scripts for that search", "known_error": "The error of these figures isn't known, since our tests against measurement counted no such run."}, "notes": ["Of six far references that were found, DFT was given only the one that a learned potential, PET-OMat, chose after relaxing each itself. No value here is the potential's.", "References were sought only in the crystal's primitive cell. An antipolar order that needs a larger cell wasn't tried, and could lie far lower, even below the crystal.", "The search can miss a real ferroelectric, as in our tests it did NaNO₂, which reverses by turning its groups.", "The values leave out spin–orbit coupling.", "The remaining notes are on the crystal's structure and ground state.", "The gap in r²SCAN+rVV10 is typically 20 to 30% too narrow, by our tests.", "With spin–orbit coupling a gap in r²SCAN+rVV10 is usually too narrow, so it needn't be nearer the real one than the gap without."], "caution": "Some of these results are doubtful; see the notes after them.", "structure": {"cell": {"a": 7.675, "b": 13.308, "c": 7.675, "beta": 109.31}, "sites": [["In", "4a", 0, 0.0856, 0], ["Al", "4a", 0.0003, 0.253, 0.5006], ["Al", "4a", 0.0006, 0.4171, 1.0001], ["Sb", "4a", 0.1111, 0.4177, 0.3686], ["Sb", "4a", 0.1311, 0.2583, 0.8701], ["Sb", "4a", 0.1344, 0.0909, 0.3869]], "relaxed_in": "r²SCAN+rVV10", "starting_structure": "a calculated one from the Alexandria database"}, "values": {"spontaneous_polarisation_μC_per_cm2": null, "switching_barrier_upper_bound_meV_per_atom": null, "polar_well_depth_upper_bound_meV_per_atom": null, "ideal_switching_field_upper_bound_MV_per_cm": null}, "ground_state": {"method": "r²SCAN+rVV10", "program": "dft", "energy_above_hull_meV_per_atom": 1, "magnetic_order": "none"}, "notes_on_the_results": {"notes": ["This run failed a check, so its figures are only in these notes, as calculated, and aren't given as values. The non-polar structure that was found is so distant that, without a firm path to it, it says little of the polar well.", "No polarisation or barrier is given. The reference is a non-polar structure halfway to the reversed crystal, but it has no gap, or one under 0.15 eV, in r²SCAN+rVV10 (whose gaps are usually too narrow). Each atom is taken straight to a nearby place of its kind in the reversed copy, so routes on which a group turns far, and most on which layers slide, aren't tried.", "Relaxed with its symmetry held, the reference has space group P-1, and came out 376 meV per atom above the crystal.", "With its own axes and origin, it has a = 6.298 Å, b = 6.482 Å, c = 8.637 Å, alpha = 84.28°, beta = 72.82° and gamma = 64.51°, with In at 1a (0, 0, 0), In at 1g (0, 0.5, 0.5), Al at 1b (0, 0, 0.5), Al at 1f (0.5, 0, 0.5), Al at 2i (0.4654, 0.3133, 0.0814), Sb at 2i (0.0306, 0.4067, 0.8476), Sb at 2i (0.3661, 0.6684, 0.6554) and Sb at 2i (0.3722, 0.9411, 0.2145).", "The reference lies so high that it says little of how firmly the crystal is polar, and no depth is given for the polar well.", "The search found only far references, which take a large shear, or a shift of over 1.2 Å for some atom or 0.56 Å as a root mean square. A real crystal may well not switch by so long a route."]}, "run_times": {"this_property": ["The learned potential PET-OMat, screening of polarisation-switching paths (12 atoms, 6 paths): 42 s on 4 vCPUs (AMD EPYC).", "r²SCAN+rVV10 relaxation, unconverged (12 atoms, 3×3×3 k-mesh, 30 steps): 34 s on 16 vCPUs (AMD EPYC).", "r²SCAN+rVV10 relaxation, 3 runs (12 atoms): from 19 s (32 k-points, 14 steps) to 45 s (320 k-points, 7 steps) on 16 vCPUs (AMD EPYC), summing to 93 s.", "r²SCAN+rVV10 single point (12 atoms, 320 k-points): 18 s on 16 vCPUs (AMD EPYC).", "Together these used 41 vCPU-minutes."]}}